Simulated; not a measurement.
{"formula": "Y2AuSn2", "space_group": "C2/m", "property": "Mössbauer parameters", "of": {"nucleus": "119Sn"}, "method": {"name": "r²SCAN", "program": "dft", "known_error": "In our tests its isomer shifts missed 27 measured ones by 0.12 mm/s on average, and its splittings were typically a quarter off, and too large for tin(II)."}, "notes": ["The parameters are for atoms at rest. Velocities are for the γ ray of 23.87 keV. The splitting has the sign of eQVzz, for the excited level's tabulated quadrupole moment Q of −132 mb (Stone, IAEA, INDC(NDS)-0833, 2021). A site's number counts its element's sites in the structure's order.", "The hyperfine field rests on the calculated magnetic order, leaves out its orbital and dipolar parts, and isn't given as a value. At Sb in Pd₂MnSb it was 15% too large (Phys. Rev. C 13, OSTI 7362589).", "The isomer shift is against CaSnO₃ or SnO₂, from the density at the nucleus by a straight line that is fitted to the measured shifts of 27 sites. How well it ranks similar crystals hasn't been tested.", "Spin–orbit coupling is left out, which can move the gradients at and beside Au and Sn. In our tests it moved some heavy elements' by next to nothing, and Bi's in Bi₂Se₃ by over half.", "The gradients are those of the magnetic state, whose order, uneven filling of the orbitals or slight distortion can give a site a gradient or an asymmetry that the structure's symmetry forbids."], "caution": "The crystal's structure or ground state is in some doubt; see the notes after the results.", "values": {"sites": {"Sn1": {"isomer_shift_mm_per_s": 1.79, "quadrupole_splitting_mm_per_s": -1.15, "Vzz_1e21_V_per_m2": 13.7, "asymmetry": 0.23, "Vzz_axis": "along a", "contact_hyperfine_field_T": null}, "Sn2": {"isomer_shift_mm_per_s": 1.83, "quadrupole_splitting_mm_per_s": 1.13, "Vzz_1e21_V_per_m2": -13.1, "asymmetry": 0.53, "Vzz_axis": "along b", "contact_hyperfine_field_T": null}}, "mean_isomer_shift_mm_per_s": 1.81}, "structure": {"cell": {"a": 11.235, "b": 4.498, "c": 10.992, "beta": 115.98}, "sites": [["Y", "4i", -0.0025, 0, 0.3234], ["Y", "4i", 0.1812, 0, 0.1116], ["Au", "4i", 0.294, 0, 0.6721], ["Sn", "4i", 0.352, 0, 0.4393], ["Sn", "4i", 0.4556, 0, 0.1092]], "relaxed_in": "r²SCAN", "starting_structure": "a guess, made by putting other elements into a known structure and scaling its cell"}, "ground_state": {"method": "r²SCAN", "program": "dft", "energy_above_hull_meV_per_atom": 98, "magnetic_order": "ferromagnetic", "kind_of_order_is_decided_in_this_method": false}, "notes_on_the_results": {"notes": ["At Sn1 the calculation gives a contact hyperfine field of −2.3 T, counted as positive along the crystal's net spin moment.", "At Sn2 the calculation gives a contact hyperfine field of −1.4 T, counted as positive along the crystal's net spin moment.", "By Löwdin's projections, Sn1's valence shell holds 1.43 s and 3.13 p electrons, of which the p orbital along the axis of Vzz holds 0.90 electrons, and the two across it 1.12 each on average; Sn2's valence shell holds 1.36 s and 3.17 p electrons, of which the p orbital along the axis of Vzz holds 1.16 electrons, and the two across it 1.01 each on average. These counts move charge from anions to cations, so they compare only between sites with like neighbours, and to about 0.03 electron. In our tests such counts followed large changes of a gradient, but not always those of about 10%. In a few test crystals an s electron was worth about +3.6 mm/s of shift, and a p electron −0.4.", "The remaining notes are on the crystal's structure and ground state.", "The magnetic order is undecided, since the lowest states are too close to rank with confidence. DFT often gives a metal weak moments that the real one lacks, so this one's may not be real."]}, "run_times": {"this_property": ["r²SCAN single point with electric field gradients, 2 runs (10 atoms, spin-polarised): 71 s (864 k-points) and 2.6 min (1,620 k-points) on 16 vCPUs (AMD EPYC).", "r²SCAN single point (10 atoms, 450 k-points, spin-polarised): 71 s on 16 vCPUs (AMD EPYC).", "Together these used 80 vCPU-minutes."]}}